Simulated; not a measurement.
{"formula": "Cs2PdICl3", "space_group": "Amm2", "property": "refractive index and optical absorption", "method": {"name": "r²SCAN+rVV10 by independent particles, moved to HSE06's gap, without excitons, local fields, phonons or spin–orbit coupling", "program": "dft", "known_error": "In our tests on 54 crystals with direct gaps over 1.2 eV, it missed the refractive index measured below the gap by 3% on average, while Abbe numbers were about a quarter too high, and absorption near the edge was often only half the measured."}, "notes": ["If p, d or f levels of I form a band edge, spin–orbit coupling mixes them, which can brighten a weak or forbidden transition, though not one that parity forbids, and can shrink the spread between polarisations.", "If this gap lies between the filled and the empty d levels of Pd, excitations within that shell can absorb light far below it.", "The onsets share the error of HSE06's gap. We have no test on such crystals, and in our tests on nine compounds of Pd, Pt or Ir without moments, none an oxide, fluoride or chloride, HSE06 missed the measured gap by 0.3 eV on average, either way.", "Coordinates of k are in the reciprocal axes of the conventional cell.", "The remaining notes are on the crystal's structure and ground state.", "In our tests on compounds of Rh, Ir, Pd, Pt or Au with oxygen or a halogen, the gap in r²SCAN+rVV10 was typically 30 to 50% narrower than HSE06's, which may itself be too wide."], "caution": "Some of these results are doubtful; see the notes after them.", "structure": {"cell": {"a": 4.72, "b": 11.359, "c": 9.925}, "sites": [["Cs", "4d", 0, 0.2261, 0], ["Pd", "2b", 0.5, 0, 0.2581], ["I", "2b", 0.5, 0, 0.5205], ["Cl", "2b", 0.5, 0, 0.0195], ["Cl", "4e", 0.5, 0.2042, 0.256]], "relaxed_in": "r²SCAN+rVV10", "starting_structure": "a calculated one, made by putting other elements into a structure from the Materials Project or the Crystallography Open Database and relaxing it with the learned potential PET-OMat"}, "values": {"refractive_index_at_long_wavelengths": 1.79, "electronic_permittivity": 3.2, "refractive_index_at_589_nm": 1.85, "refractive_index_at_589_nm_by_polarisation": {"along a": 1.67, "along b": 1.88, "along c": 1.98}, "birefringence_at_long_wavelengths": 0.244, "birefringence_at_589_nm": 0.311, "abbe_number": null, "onset_of_direct_absorption_at_1_per_μm_eV": 3.13, "onset_above_band_gap_eV": 0.62, "onset_of_direct_absorption_at_10_per_μm_eV": 3.45, "direct_absorption_at_589_nm_per_μm": 0, "efficiency_of_an_ideal_solar_cell_0.5_μm_thick_by_direct_absorption_percent": 3.0}, "ground_state": {"method": "r²SCAN+rVV10", "program": "dft", "energy_above_hull_meV_per_atom": 28, "magnetic_order": "none"}, "notes_on_the_results": {"notes": ["Every transition is moved up by 1.03 eV, which makes the least direct gap 2.51 eV, as in HSE06. That is also its band gap.", "The transition across r²SCAN+rVV10's least direct gap, at the zone-boundary point k = (0, 1, 0), is forbidden or nearly so: its Kane energy 2|p|²/m is under 0.01 eV. The first transition at that point whose mean Kane energy is 1 eV or more lies 1.61 eV higher.", "Direct absorption that is under 1 per μm, but can still matter in a thick piece, begins at the least direct gap of 2.51 eV.", "Some polarisation reaches 1 per μm at 3.02 eV, and at 5.21 eV all of them do, a spread of 2.19 eV. By axis, it is first reached at 5.21 eV along a, 3.02 eV along b and 3.22 eV along c. In between, the strongest absorption falls back to 0.80 per μm, at 4.78 eV.", "Up to 10 eV, the mean ε₂, smoothed by 0.1 eV, has peaks of 0.68 at 3.5 eV, 3.8 at 4.3 eV, 3.2 at 5.6 eV and 2.9 at 9.2 eV.", "The mean index rises by 0.0562 from 656 to 486 nm, for an Abbe number of 15.1, which doesn't count, since the crystal absorbs at or near those wavelengths.", "Sunlight (AM1.5G) offers 6.0 mA/cm² above the band gap of 2.51 eV, of which a film 500 nm thick on a mirror, with no reflection at its front, absorbs 1.5. With only the radiative loss of a perfect absorber with that gap, a film's efficiency would be 3.0%.", "Spin–orbit coupling, which is left out, narrows the least direct gap by 0.12 eV, and may move the onsets by as much."]}, "run_times": {"this_property": ["HSE06 single point with band energies (7 atoms, 54 k-points, bands at 4 k-points): 27 s on 16 vCPUs (Intel Xeon).", "r²SCAN+rVV10 single point with independent-particle optics (7 atoms, 64 k-points, 88 bands, k·p interpolation between the k-points): 43 s on 4 vCPUs (Intel Xeon).", "r²SCAN+rVV10 single point with independent-particle optics (7 atoms, 64 k-points, 1 k-point for the optics, 18 empty bands): 28 s on 4 vCPUs (Intel Xeon).", "Together these used 12 vCPU-minutes."]}}